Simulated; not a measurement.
{"formula": "AgCd2GaS4", "space_group": "Pmn2_1", "property": "point defect", "of": {"defect": "F on S's site", "site": ["S", "4b", 0.2324, 0.6749, 0.6125]}, "method": {"name": "r²SCAN supercell at one k-point, searched from several starting structures in PBEsol, corrected for its size, and set against HSE06's band edges", "program": "VASP 6.6.1, with our DFT code for the band edges and the permittivity, and pydefect 0.10.1 for the correction", "known_error": "Twenty donors' levels were 0.15 eV from measured ones on average, but the seven deeper than 0.1 eV were 0.4 off and the worst 1.4; formation energies were 0.5 eV off for Schottky and Frenkel pairs, nearly all in halides, and a like calculation of neutral oxygen vacancies was 0.8 eV off."}, "notes": ["Charges from +1 to −1 were calculated, in a supercell of 48 atoms whose images lie 9.6 Å apart. There, at one mean-value k-point, away from Γ, VASP relaxed twelve defect structures with PBEsol, and then, with r²SCAN, the best at each charge that the defect held. A relaxation stops, often at its first step in the second functional, once it is predicted to gain under 4 meV more in the first or 8 meV in the second, and that gain is counted. One that runs out of steps may have up to 50 meV left. The size correction (after Kumagai and Oba) uses a static permittivity of 8.8 to 9.2 by axis. Of three sites it is on the one that is lowest at a charge of +1, by 0.08 and 0.11 eV in PBEsol. Its other charges were started only there, and on another site its levels may differ.", "Only the nearest neighbours are listed, so longer bonds may be left out.", "The remaining notes are on the crystal's structure and ground state.", "r²SCAN puts Cu's and Ag's filled d levels too high, so such a compound's gap is typically 0.6 to 1.1 eV too narrow, and can close."], "values": {"host_band_gap_eV": 2.22, "stable_charges": [1, -1], "transition_levels": [{"charges": "+1/-1", "above_valence_band_eV": 1.98, "below_conduction_band_eV": 0.24}], "formation_energy_with_fermi_level_at_valence_band_top_eV": {"+1": -0.16, "-1": 3.79}, "formation_energy_with_fermi_level_in_mid_gap_eV": 0.95, "growth_for_these_energies": {"favours_the_defect": "most", "chemical_potentials_from_elements_at_0_K_eV": {"F": -3.54, "S": -0.78}, "in_equilibrium_with": ["elemental Ag", "solid CdS from the Materials Project", "solid GaF₃ from the Materials Project", "solid CdGa₂S₄ from the Materials Project"]}}, "structure": {"cell": {"a": 8.178, "b": 6.926, "c": 6.631}, "sites": [["Ag", "2a", 0, 0.1596, 0], ["Cd", "4b", 0.2472, 0.3239, 0.496], ["Ga", "2a", 0, 0.8228, 0.4998], ["S", "2a", 0, 0.1338, 0.6146], ["S", "2a", 0, 0.8201, 0.1557], ["S", "4b", 0.2324, 0.6749, 0.6125]], "relaxed_in": "r²SCAN", "starting_structure": "a measured one from the Crystallography Open Database"}, "ground_state": {"method": "r²SCAN", "program": "our DFT code", "energy_above_hull_meV_per_atom": 0, "magnetic_order": "none"}, "notes_on_the_results": {"notes": ["Aligned by the mean electrostatic potential, HSE06's valence-band top lies 0.45 eV below r²SCAN's, and its conduction-band bottom 0.20 eV above r²SCAN's, whose gap is 1.57 eV with the supercell's settings. Unless it is said below, a deep level stays put while those edges move, so its depth changes by that edge's shift.", "The level (+1/−1) takes more than one electron at once (negative U), and there the charge 0 lies 0.21 eV higher by a hydrogen-like estimate.", "At a charge of +1, it has 1 Ga at 1.88 Å and 1 Cd at 2.45 Å, where S had 1 Ga at 2.28 Å, 2 Cd at 2.55 Å and 1 Ag at 2.58 Å, and lies 0.7 Å off the site. At a charge of −1, it has 2 Cd at 2.18 to 2.33 Å and 1 Ag at 2.49 Å, where S had 1 Ga at 2.28 Å, 2 Cd at 2.55 Å and 1 Ag at 2.58 Å, and lies 1.4 Å off the site, and one Cd atom has moved 0.8 Å towards the defect's site.", "F₂ is taken as no richer than at 1000 K and 1 bar, and all else is at 0 K. With the Fermi level less than 0.16 eV above the valence-band top its energy is below zero, so it would form until it had pushed the Fermi level back."]}, "run_times": {"this_property": ["Our DFT code, r²SCAN single point (16 atoms, 36 k-points): 11 s on 4 vCPUs (AMD EPYC).", "Our DFT code, HSE06 single point (16 atoms, 36 k-points): 1.9 min on 16 vCPUs (AMD EPYC).", "Our DFT code, r²SCAN single point with band energies (16 atoms, 54 k-points, bands at 4 k-points): 26 s on 4 vCPUs (AMD EPYC).", "Our DFT code, r²SCAN DFPT Γ-point phonons, permittivity and Born charges with their ground state (16 atoms, 48 k-points, 180-point k-mesh for the density and further k-points of its own for the field's response): 3.2 min on 16 vCPUs (AMD EPYC).", "pydefect, finite-size charge corrections, 15 runs: 2 to 6 s each on 4 vCPUs (AMD EPYC), summing to 39 s.", "Its runs, timed or not, include those on the perfect crystal, and any on an element, but not those behind its hull of competing phases."]}}